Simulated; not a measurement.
{"formula": "AgCl", "space_group": "Fm-3m", "property": "relaxed structure and ground state", "method": {"name": "revPBE", "program": "dft", "in_general": "The crystal is relaxed with density functional theory in a plane-wave PAW code, using revPBE, a GGA functional, with spin. DFT starts from a learned potential's guess (PET-MAD or PET-OMat) where that lies near the starting structure, and from the starting structure too where the guess goes far. A few collinear magnetic orders are tried wherever a moment survives, and the relaxation keeps the starting symmetry unless such an order lowers it. All this is at 0 K, for perfectly ordered crystals, without zero-point energy, spin–orbit coupling, a Hubbard U or long-range dispersion forces."}, "values": {"volume_Å3_per_atom": 23.42, "density_g_per_cm3": 5.08, "formation_energy_eV_per_atom": -0.402, "band_gap_eV": 1.1, "least_direct_gap_eV": 2.86, "magnetic_order": "none"}, "structure": {"cell": {"a": 5.722}, "sites": [["Ag", "4a", 0, 0, 0], ["Cl", "4b", 0.5, 0.5, 0.5]], "relaxed_in": "revPBE", "starting_structure": "a measured one from the Crystallography Open Database", "before_relaxation": {"space_group": "Fm-3m", "cell": {"a": 5.546}, "sites": [["Ag", "4a", 0, 0, 0], ["Cl", "4b", 0.5, 0.5, 0.5]]}}, "measured": ["Measured at an unlisted temperature: a = 5.546 Å (Hull and Keen, Physical Review B, 1999; COD 9011666). The relaxed volume is 9.8% larger."], "notes_on_the_results": {"notes": ["Relaxed AgCl: space group Fm-3m, 2 atoms in the primitive cell, 23.42 Å³ per atom, 5.08 g/cm³", "Neighbours: Ag has 6 Cl at 2.86 Å [AgCl₆ octahedron]. Cl has 6 Ag at 2.86 Å.", "Formation energy: −0.402 eV per atom, from fcc Ag (space group Fm-3m) and Cl₂ molecules.", "Magnetism: no moments. No lower state came from starting with parallel or opposed spins.", "Band gap (revPBE): 1.10 eV, indirect, from L to Γ. The least direct gap is 2.86 eV, at a point near k = (0.1, 0.09, 0). Here k is in the reciprocal axes of the conventional cell."]}, "run_times": {"this_calculation": ["revPBE single point, 5 runs: from 1 s (4 atoms, 64 k-points, spin-polarised, light settings) to 3 s (2 atoms, 6×6×6 k-mesh, spin-polarised) on 4 vCPUs, summing to 8 s.", "revPBE relaxation (2 atoms, 6×6×6 k-mesh, 6 steps): 9 s on 4 vCPUs (Intel Xeon).", "revPBE single point with band energies, 5 runs (2 atoms, 6×6×6 k-mesh): from 1 s (bands at 12 k-points) to 3 s (bands at 15 k-points) on 4 vCPUs (Intel Xeon), summing to 11 s.", "Together these used 1.9 vCPU-minutes."]}}